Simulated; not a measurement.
{"title": "Infrared bands before and after a step. First ligand exchange, on amorphous InGaZnO₄ with 6.9 OH per nm²: SiH₃(NiPr₂) binds at O–H and loses NiPr₂ as HNiPr₂", "sort": "first ligand exchange", "process": "Steps of this sort occur in a precursor's half-cycle of atomic layer deposition. These molecules and this surface are one of many combinations that were calculated for comparison, and need not be a working process.", "equation": "O–H* + SiH₃(NiPr₂) → O–SiH₃* + HNiPr₂", "notation": "A star marks what is bound to the surface. NiPr₂ is diisopropylamido.", "surface": "amorphous InGaZnO₄ with 6.9 OH per nm²", "molecules": ["SiH₃(NiPr₂), (diisopropylamino)silane (DIPAS)", "HNiPr₂, diisopropylamine"], "series": [{"series": "on several surfaces: SiH₃(NiPr₂) binds at X–H and loses NiPr₂ as HNiPr₂", "what_changes": "the surface", "here": "amorphous InGaZnO₄ with 6.9 OH per nm²"}], "method": {"structures": "The slab was cut from a glass that the learned potential PET-MAD-S 1.6 quenched from the melt, and that r²SCAN+rVV10 relaxed to zero stress. Its lower part is held, and carries three split water molecules. That potential placed the water, and annealed the slab, and r²SCAN+rVV10 then chose among several forms. This is one patch of 1.2 nm² of one glass, whose sites differ from each other and from other patches'. A learned potential (or in a few steps a rule) proposed the step's product, and r²SCAN+rVV10 in our DFT code relaxed it and the surface before the step. Lower forms may exist. The periodic cell is 10.83 by 10.76 Å at 88°, with about 10 Å of vacuum along z. For this record each method relaxed all but the 49 held atoms again, in that same cell, by our quasi-Newton optimiser on VASP's forces, to 0.015 eV/Å unless a doubt says otherwise.", "dft": "Plane-wave PAW DFT in VASP 6.6.1, with a cutoff of 520 eV, the Γ point alone, Gaussian smearing of 0.01 eV, a dipole correction, and no spin unless a note says so. A value is r²SCAN+rVV10's unless it names another method.", "vibrations": "Each method's force constants are from central differences of its forces, at ±0.03 Å, or ±0.015 Å for an H on C, N, O, F or another H. Only the atoms whose positions are listed move: the added and the reacting groups, some other groups whose bond to H the step stretches, shortens or turns, and some of the atoms that hold them. The others are held in place, and atoms that a translation of the slab relates share their constants.", "bands": "A band gathers nearby modes with one assignment, and gives their summed intensity and their mean wavenumber, weighted by the intensities of r²SCAN+rVV10's modes. Another method's modes, and those with every moving H replaced by D, are matched by overlap, and left out where that is poor. Modes under 300 cm⁻¹ aren't given, nor the slab's own, nor most that are dark because like groups move out of phase. A band's coupling is the kinetic energy that the held neighbours would have as free masses, as a share of its own. It's stated from 4%, where the band is less sure, and the band is left out from 8%, or from 30% for a ligand's own motion. Some that are given still lie among the slab's own phonons, and would mix with them.", "assignments": "Our code makes the assignments, by each bond's share of the potential energy and the bends' kinetic energies. Shares are rough for bends, and for bonds in a ring or a bridge, so a name with a share under half is unsure too. “On” lists a group's bonded neighbours, and a dash says nothing of a bond's order. Symmetric and antisymmetric compare a bridge's bonds to like atoms, and otherwise the like bonds of the atom that is named first. A skeletal bend changes the directions of the named atom's bonds to heavy atoms. Its share is scaled down above 1100 cm⁻¹, where such motion is mostly recoil. A group is called hydrogen-bonded if its H points towards a C, N, O or F within 2.2 Å, and weakly so within 2.6 Å. Those limits are 2.3 and 2.9 Å for a heavier chalcogen or halogen, and 1.8 and 2.05 Å for a hydride. A force constant is the Cartesian one between the bond's two atoms, along the bond, and not a valence one.", "intensities": "An intensity is the usual double-harmonic one, per mole of cells, for only the named directions of the field. The normal one is from the slope of the whole cell's dipole, so it includes the slab's screening, and is that for a field in the vacuum. That slope is found from the forces in fields of ±0.1 V/Å in PBEsol, and otherwise from the displacements. The in-plane one sums both directions, from PBEsol's Born charges by perturbation theory, with no dipole correction. These are rough on so few k-points, and what their sum misses zero by is taken off the slab's own heavy atoms. ", "anharmonicity": "“With anharmonicity” is an estimate for stretches of H, which takes each bond as a Morse oscillator whose exponent is from DFT's forces at ±0.06 Å, with one exponent for all of a carbon's H. It's rough for hydrogen-bonded groups."}, "known_errors": ["Against 27 measured bands of groups on oxides and nitrides, mostly as powders or films, r²SCAN+rVV10's wavenumbers (with anharmonicity for stretches of H, and otherwise harmonic) are a median 1.5% off, or 27 cm⁻¹, with 11 too high. 25 are within 6%, and the worst is 9% off. Of 24 differences of 20 cm⁻¹ or more between like bands, 19 have the right sign, and their median error is 60%. 2 more measured bands couldn't be matched with a calculated one. 1 hadn't finished, and couldn't turn the verdict. That missed our marks, which were a median of 2.5%, nine in ten within 6%, four signs in five, and differences to 50%.", "Intensities weren't checked on surfaces. In 21 measured bands of 8 small gases, r²SCAN+rVV10's are a median 18% off, and lie between 0.7 and 1.6 times the measured ones, which are themselves unsure by 10 to 20%.", "On 10 structures, letting one more shell of atoms move moved the bands above 1200 cm⁻¹ by a median of under 0.1% (at most 0.9%), and moved or split the lower ones by a median 0.7% (at most 7.4%). The former's intensities of over 10 km/mol changed by a median of under 1% (at most 87%).", "On 10 structures, a cutoff of 800 eV with finer grids (or on a metal a finer k-mesh and semicore shells) moved the bands above 1200 cm⁻¹ by a median 0.4% (at most 0.9%), and moved or split the lower ones by a median 0.2% (at most 2.1%). The former's intensities of over 10 km/mol changed by a median 3% (at most 25%).", "Wavenumbers are unscaled, and are for this one structure at rest, with its periodic images moving in phase. Overtones, Fermi resonances, line widths, temperature, other conformers and sites, and coupling to groups that are held are all left out."], "before_the_step": {"moving_atoms": "GaH₃O₃", "modes_given": "8 of 21", "bands": [{"assignment": "O–H stretch of OH on Ga and In", "at": "O76", "modes": 1, "harmonic_per_cm": {"r²SCAN+rVV10": 3772, "rev-vdW-DF2": 3644, "PBEsol": 3670}, "with_anharmonicity_per_cm": 3586, "harmonic_with_D_per_cm": 2746, "bond_Å": {"r²SCAN+rVV10": 0.965, "rev-vdW-DF2": 0.975, "PBEsol": 0.975}, "force_constant_eV_per_Å2": 48.9}, {"assignment": "O–H stretch of OH on two Zn", "at": "O61", "modes": 1, "harmonic_per_cm": {"r²SCAN+rVV10": 3762, "rev-vdW-DF2": 3506, "PBEsol": 3642}, "with_anharmonicity_per_cm": 3573, "harmonic_with_D_per_cm": 2739, "bond_Å": {"r²SCAN+rVV10": 0.965, "rev-vdW-DF2": 0.982, "PBEsol": 0.976}, "force_constant_eV_per_Å2": 48.8}, {"assignment": "O–H stretch of weakly hydrogen-bonded OH on Ga", "at": "O66", "modes": 1, "harmonic_per_cm": {"r²SCAN+rVV10": 3688, "rev-vdW-DF2": 3661, "PBEsol": 3478}, "with_anharmonicity_per_cm": 3491, "harmonic_with_D_per_cm": 2685, "normal_intensity_km_per_mol": {"r²SCAN+rVV10": 0.8, "rev-vdW-DF2": 5.8, "PBEsol": 0.0}, "bond_Å": {"r²SCAN+rVV10": 0.969, "rev-vdW-DF2": 0.974, "PBEsol": 0.985}, "force_constant_eV_per_Å2": 47.1, "hydrogen_bond": "2.21 Å from H to O"}, {"assignment": "bend of OH on Ga", "at": "O66", "modes": 1, "harmonic_per_cm": {"r²SCAN+rVV10": 985, "rev-vdW-DF2": 872, "PBEsol": 1016}, "harmonic_with_D_per_cm": 731}, {"assignment": "bend of OH on Ga and In", "at": "O76", "modes": 1, "harmonic_per_cm": {"r²SCAN+rVV10": 947, "rev-vdW-DF2": 918, "PBEsol": 922}, "harmonic_with_D_per_cm": 714}, {"assignment": "bend of OH on two Zn", "at": "O61", "modes": 1, "harmonic_per_cm": {"r²SCAN+rVV10": 769, "rev-vdW-DF2": 869, "PBEsol": 767}, "harmonic_with_D_per_cm": 579}, {"assignment": "Ga–O stretch of OH on Ga", "at": "O66", "modes": 1, "harmonic_per_cm": {"r²SCAN+rVV10": 683, "rev-vdW-DF2": 641, "PBEsol": 669}, "harmonic_with_D_per_cm": 668, "bond_Å": {"r²SCAN+rVV10": 1.789, "rev-vdW-DF2": 1.807, "PBEsol": 1.785}, "force_constant_eV_per_Å2": 19.9}, {"assignment": "torsion of OH on Ga", "at": "O66", "modes": 1, "harmonic_per_cm": {"r²SCAN+rVV10": 520, "rev-vdW-DF2": 299, "PBEsol": 580}, "harmonic_with_D_per_cm": 376}], "strongest_left_out_for_their_coupling": ["bend of OH on two Zn", "Ga–O stretch of OH on Ga and In", "bend of OH on Ga and In", "In–O stretch of OH on Ga and In", "antisymmetric Zn–O stretch of OH on two Zn", "symmetric Zn–O stretch of OH on two Zn"], "positions_Å": "O61 2.92 8.69 14.49; O66 -3.80 6.14 16.31; O76 -7.23 3.19 15.05; Ga81 -2.38 6.41 15.26; H99 3.40 8.76 15.33; H102 -4.26 6.99 16.42; H105 -7.14 3.95 15.63"}, "after_the_step": {"moving_atoms": "GaSiH₅O₃", "modes_given": "16 of 30", "bands": [{"assignment": "O–H stretch of weakly hydrogen-bonded OH on two Zn", "at": "O61", "modes": 1, "harmonic_per_cm": {"r²SCAN+rVV10": 3692, "rev-vdW-DF2": 3494, "PBEsol": 3485}, "with_anharmonicity_per_cm": 3497, "harmonic_with_D_per_cm": 2688, "bond_Å": {"r²SCAN+rVV10": 0.969, "rev-vdW-DF2": 0.983, "PBEsol": 0.985}, "force_constant_eV_per_Å2": 46.9, "hydrogen_bond": "2.32 Å from H to O"}, {"assignment": "O–H stretch of weakly hydrogen-bonded OH on Ga and In", "at": "O76", "modes": 1, "harmonic_per_cm": {"r²SCAN+rVV10": 3673, "rev-vdW-DF2": 3545, "PBEsol": 3514}, "with_anharmonicity_per_cm": 3468, "harmonic_with_D_per_cm": 2674, "bond_Å": {"r²SCAN+rVV10": 0.968, "rev-vdW-DF2": 0.979, "PBEsol": 0.982}, "force_constant_eV_per_Å2": 46.3, "hydrogen_bond": "1.83 Å from H to H"}, {"assignment": "Si–H stretch of SiH₃ on O", "at": "Si106", "modes": 1, "harmonic_per_cm": {"r²SCAN+rVV10": 2231, "rev-vdW-DF2": 2162, "PBEsol": 2156}, "with_anharmonicity_per_cm": 2153, "harmonic_with_D_per_cm": 1606, "normal_intensity_km_per_mol": {"r²SCAN+rVV10": 35, "rev-vdW-DF2": 35, "PBEsol": 43}, "in_plane_intensity_km_per_mol": {"PBEsol": 38}, "bond_Å": {"r²SCAN+rVV10": 1.48, "rev-vdW-DF2": 1.491, "PBEsol": 1.496}, "force_constant_eV_per_Å2": 16.8}, {"assignment": "Si–H stretch of SiH₃ on O", "at": "Si106", "modes": 1, "harmonic_per_cm": {"r²SCAN+rVV10": 2166, "rev-vdW-DF2": 2105, "PBEsol": 2115}, "with_anharmonicity_per_cm": 2089, "harmonic_with_D_per_cm": 1555, "normal_intensity_km_per_mol": {"r²SCAN+rVV10": 32, "rev-vdW-DF2": 27, "PBEsol": 20}, "in_plane_intensity_km_per_mol": {"PBEsol": 57}, "bond_Å": {"r²SCAN+rVV10": 1.493, "rev-vdW-DF2": 1.502, "PBEsol": 1.504}, "force_constant_eV_per_Å2": 15.6}, {"assignment": "Si–H stretch of SiH₃ on O", "at": "Si106", "modes": 1, "harmonic_per_cm": {"r²SCAN+rVV10": 2123, "rev-vdW-DF2": 2063, "PBEsol": 2039}, "with_anharmonicity_per_cm": 2045, "harmonic_with_D_per_cm": 1526, "normal_intensity_km_per_mol": {"r²SCAN+rVV10": 1.9, "rev-vdW-DF2": 1.2, "PBEsol": 0.3}, "in_plane_intensity_km_per_mol": {"PBEsol": 480}, "bond_Å": {"r²SCAN+rVV10": 1.499, "rev-vdW-DF2": 1.508, "PBEsol": 1.517}, "force_constant_eV_per_Å2": 14.6}, {"assignment": "Si–O stretch of O on Ga and Si", "at": "O66", "share_percent": 62, "mixed_with": "Ga–O stretch of O on Ga and Si (20%)", "modes": 1, "harmonic_per_cm": {"r²SCAN+rVV10": 1019, "rev-vdW-DF2": 968, "PBEsol": 981}, "harmonic_with_D_per_cm": 1008, "bond_Å": {"r²SCAN+rVV10": 1.62, "rev-vdW-DF2": 1.639, "PBEsol": 1.632}, "force_constant_eV_per_Å2": 28.8}, {"assignment": "bend of OH on Ga and In", "at": "O76", "share_percent": 54, "mixed_with": "antisymmetric deformation of SiH₃ on O (27%); umbrella of SiH₃ on O (15%)", "modes": 1, "harmonic_per_cm": {"r²SCAN+rVV10": 1007, "rev-vdW-DF2": 977, "PBEsol": 969}, "harmonic_with_D_per_cm": 747}, {"assignment": "umbrella of SiH₃ on O", "at": "Si106", "share_percent": 74, "mixed_with": "antisymmetric deformation of SiH₃ on O (16%)", "modes": 1, "harmonic_per_cm": {"r²SCAN+rVV10": 978, "rev-vdW-DF2": 946, "PBEsol": 926}}, {"assignment": "antisymmetric deformation of SiH₃ on O", "at": "Si106", "share_percent": 53, "mixed_with": "bend of OH on Ga and In (32%)", "modes": 1, "harmonic_per_cm": {"r²SCAN+rVV10": 975, "rev-vdW-DF2": 937, "PBEsol": 932}, "harmonic_with_D_per_cm": 709}, {"assignment": "antisymmetric deformation of SiH₃ on O", "at": "Si106", "modes": 1, "harmonic_per_cm": {"r²SCAN+rVV10": 934, "rev-vdW-DF2": 908, "PBEsol": 883}, "harmonic_with_D_per_cm": 678, "normal_intensity_km_per_mol": {"r²SCAN+rVV10": 1.5, "rev-vdW-DF2": 1.8, "PBEsol": 0.0}}, {"assignment": "bend of OH on two Zn", "at": "O61", "modes": 1, "harmonic_per_cm": {"r²SCAN+rVV10": 840, "rev-vdW-DF2": 876, "PBEsol": 876}, "harmonic_with_D_per_cm": 622}, {"assignment": "rock of SiH₃ on O", "at": "Si106", "share_percent": 75, "mixed_with": "skeletal bend at SiH₃ on O (15%)", "modes": 2, "harmonic_per_cm": {"r²SCAN+rVV10": 731, "rev-vdW-DF2": 702, "PBEsol": 694}, "range_per_cm": [719, 742], "by_field_per_cm": {"normal": 736, "in_plane": 728}, "harmonic_with_D_per_cm": 565}, {"assignment": "bend of OH on two Zn", "at": "O61", "coupling_percent": 7, "modes": 1, "harmonic_per_cm": {"r²SCAN+rVV10": 694, "rev-vdW-DF2": 720, "PBEsol": 725}, "harmonic_with_D_per_cm": 516}, {"assignment": "Ga–O stretch of O on Ga and Si", "at": "O66", "share_percent": 67, "mixed_with": "Si–O stretch of O on Ga and Si (16%)", "modes": 1, "harmonic_per_cm": {"r²SCAN+rVV10": 518, "rev-vdW-DF2": 502, "PBEsol": 504}, "harmonic_with_D_per_cm": 477, "bond_Å": {"r²SCAN+rVV10": 1.794, "rev-vdW-DF2": 1.806, "PBEsol": 1.796}, "force_constant_eV_per_Å2": 17.7}, {"assignment": "bend of OH on Ga and In", "at": "O76", "coupling_percent": 4, "modes": 1, "harmonic_per_cm": {"r²SCAN+rVV10": 428, "rev-vdW-DF2": 399, "PBEsol": 412}, "harmonic_with_D_per_cm": 312}], "strongest_left_out_for_their_coupling": ["Ga–O stretch of OH on Ga and In", "antisymmetric Zn–O stretch of OH on two Zn", "In–O stretch of OH on Ga and In", "symmetric Zn–O stretch of OH on two Zn"], "positions_Å": "O61 2.94 8.70 14.52; O66 7.19 5.84 16.43; O76 3.62 3.13 15.04; Ga81 8.50 6.37 15.33; H99 3.50 8.84 15.29; H105 3.81 3.80 15.72; Si106 5.58 6.06 16.46; H107 4.93 4.75 16.80; H108 5.03 6.48 15.14; H109 5.15 7.02 17.50"}, "difference_spectrum": {"about": "r²SCAN+rVV10's harmonic spectrum of the moving groups alone, after the step less before, for a field along the normal, with Gaussian lines 20 cm⁻¹ wide at half height. These are its largest peaks above 1080 cm⁻¹ that come from the bands given, each as the km/mol of one line of the same height. A band that only shifts makes a loss beside a gain, though one of the two can be too low or too weak to be listed. Gases aren't included. Nor are any groups that were held, whose intensities can change by as much or more, as an adsorbate screens or turns them.", "peaks": [{"per_cm": 3767, "mostly": "O–H stretch of OH on Ga and In"}, {"per_cm": 3674, "mostly": "O–H stretch of weakly hydrogen-bonded OH on Ga and In"}, {"per_cm": 2231, "gain": 35, "mostly": "Si–H stretch of SiH₃ on O"}, {"per_cm": 2166, "gain": 32, "mostly": "Si–H stretch of SiH₃ on O"}, {"per_cm": 2123, "gain": 1.9, "mostly": "Si–H stretch of SiH₃ on O"}], "held_groups": "By PBEsol's forces in fields of ±0.1 V/Å, and with each bond as a local mode, the held bonds' stretches' summed normal intensity goes from 70 to 61 km/mol for 5 O–H."}, "run_times": ["r²SCAN+rVV10 relaxation in VASP, after a rough warm-up in PBEsol, 2 runs (105 to 108 atoms): 2,709 to 5,800 s each on 32 vCPUs (AMD EPYC).", "r²SCAN+rVV10 force constants and dipole derivatives by finite differences in VASP, after a rough warm-up in PBEsol, 7 runs (105 to 108 atoms): 2,916 to 9,332 s each on 32 vCPUs (AMD EPYC).", "rev-vdW-DF2 relaxation in VASP, after a rough warm-up in PBEsol, 2 runs (105 to 108 atoms): 3,934 to 6,753 s each on 16 vCPUs (AMD EPYC).", "rev-vdW-DF2 force constants and dipole derivatives by finite differences in VASP, after a rough warm-up in PBEsol, 6 runs (105 to 108 atoms): 2,327 to 9,971 s each on 16 vCPUs (AMD EPYC).", "PBEsol relaxation in VASP, after a rough warm-up in PBEsol, 2 runs (105 to 108 atoms): 1,062 to 1,842 s each on 16 vCPUs (AMD EPYC).", "PBEsol force constants and dipole derivatives by finite differences in VASP, after a rough warm-up in PBEsol, 6 runs (105 to 108 atoms): 1,179 to 4,177 s each on 16 vCPUs (AMD EPYC).", "PBEsol Born charges by perturbation theory in VASP, after a rough warm-up in PBEsol, 2 runs (105 to 108 atoms): 8,778 to 17,791 s each on 16 vCPUs (AMD EPYC).", "PBEsol forces in two fields along the normal in VASP, after a rough warm-up in PBEsol, 2 runs (105 to 108 atoms): 698 to 1,297 s each on 16 vCPUs (AMD EPYC)."]}